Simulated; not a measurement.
{"series": "on amorphous SiO₂ with 4.1 OH per nm²: SiMe₃Cl binds at O–H and loses L as HL", "what_changes": "which ligand L reacts", "about": "These values are gathered from the members' own records, and the series may have further members that aren't given here. A pair of members is compared in the methods that have both. The methods disagree on it if two put it in opposite orders, each by more than any stated margin, and it's otherwise too close to tell if one is within that margin. Signs are counted likewise. A percentage is null where the mean size is within the margin. Agreement between methods doesn't show that they're right.", "quantities": [{"quantity": "the barrier from the lowest earlier minimum on the surface to the saddle, in eV", "methods_and_checks": ["Plane-wave PAW DFT on slabs in the DFT code, with no zero-point terms. A learned potential proposed the structures, r²SCAN+rVV10 converged them, and any other method is a single point on those. This sort of step missed our check against measurements. Against 4 measured apparent activation energies, of silanes with silica's OH and of water with Al–CH₃, with zero-point terms added, r²SCAN+rVV10 was off by 0.27 eV on average (31% of their mean size), and too low in 2. On the same structures the error was 0.26 eV (30%) in HSE06-D3(BJ), 0.28 eV (33%) in rev-vdW-DF2, 0.48 eV (56%) in RPBE. Of 5 differences over 0.3 eV between those cases, r²SCAN+rVV10 had the right sign in 3, and was off by 0.45 eV (55%) on average. One reference was measured in supercritical CO₂, and one is our slope through two measured rates. No barrier of a metal precursor, or on a nitride, was checked. As a rough test of energies, one molecule's ligand exchanges in r²SCAN+rVV10 released this share of a whole cycle's measured heat, which includes the film's condensation: 72% for Al₂O₃. RPBE has no dispersion term, so can put a state that dispersion binds, as it does a large adsorbed molecule, far too high. The methods' agreement is therefore also counted without it. A value “on a cluster” is a hybrid's on the slab, corrected to the named method on a cluster that is cut from it, and so isn't independent of that hybrid's."], "members": [{"member": "Cl", "note": "It lies at whichever site of one amorphous patch its own search chose, so a difference from another member can be that of their sites.", "r²SCAN+rVV10": 1.25, "CCSD(T) on a cluster": 1.38, "HSE06-D3(BJ)": 1.42, "rev-vdW-DF2": 1.29, "RPBE": 1.31, "ωB97M-V": 1.3}, {"member": "Me", "note": "It lies at whichever site of one amorphous patch its own search chose, so a difference from another member can be that of their sites.", "r²SCAN+rVV10": 2.0, "CCSD(T) on a cluster": 2.22, "HSE06-D3(BJ)": 2.13, "rev-vdW-DF2": 2.01, "RPBE": 2.05, "ωB97M-V": 2.16}], "agreement": {"margin": 0.03, "all methods but CCSD(T) on a cluster and RPBE": {"on_each_member's_sign": {"agree": 2, "disagree": 0}, "on_each_pair's_order": {"agree": 1, "disagree": 0}}, "all methods": {"on_each_member's_sign": {"agree": 2, "disagree": 0}, "on_each_pair's_order": {"agree": 1, "disagree": 0}}, "HSE06-D3(BJ) against r²SCAN+rVV10": {"on_each_member's_sign": {"agree": 2, "disagree": 0}, "on_each_pair's_order": {"agree": 1, "disagree": 0}, "mean_difference": 0.15, "mean_absolute_difference_as_percent_of_the_mean_size": 9.2, "mean_absolute_difference_in_changes_between_members_as_percent_of_their_mean_size": 5.3}, "rev-vdW-DF2 against r²SCAN+rVV10": {"on_each_member's_sign": {"agree": 2, "disagree": 0}, "on_each_pair's_order": {"agree": 1, "disagree": 0}, "mean_difference": 0.025, "mean_absolute_difference_as_percent_of_the_mean_size": 1.5, "mean_absolute_difference_in_changes_between_members_as_percent_of_their_mean_size": 4.0}, "ωB97M-V against r²SCAN+rVV10": {"on_each_member's_sign": {"agree": 2, "disagree": 0}, "on_each_pair's_order": {"agree": 1, "disagree": 0}, "mean_difference": 0.105, "mean_absolute_difference_as_percent_of_the_mean_size": 6.5, "mean_absolute_difference_in_changes_between_members_as_percent_of_their_mean_size": 14.7}, "CCSD(T) on a cluster against r²SCAN+rVV10": {"on_each_member's_sign": {"agree": 2, "disagree": 0}, "on_each_pair's_order": {"agree": 1, "disagree": 0}, "mean_difference": 0.175, "mean_absolute_difference_as_percent_of_the_mean_size": 10.8, "mean_absolute_difference_in_changes_between_members_as_percent_of_their_mean_size": 12.0}, "RPBE against r²SCAN+rVV10": {"on_each_member's_sign": {"agree": 2, "disagree": 0}, "on_each_pair's_order": {"agree": 1, "disagree": 0}, "mean_difference": 0.055, "mean_absolute_difference_as_percent_of_the_mean_size": 3.4, "mean_absolute_difference_in_changes_between_members_as_percent_of_their_mean_size": 1.3}}}, {"quantity": "the largest rise on the whole way from the reactants to the products, any desorption included, in eV", "methods_and_checks": ["Plane-wave PAW DFT on slabs in the DFT code, with no zero-point terms. A learned potential proposed the structures, r²SCAN+rVV10 converged them, and any other method is a single point on those. This sort of step missed our check against measurements. Against 4 measured apparent activation energies, of silanes with silica's OH and of water with Al–CH₃, with zero-point terms added, r²SCAN+rVV10 was off by 0.27 eV on average (31% of their mean size), and too low in 2. On the same structures the error was 0.26 eV (30%) in HSE06-D3(BJ), 0.28 eV (33%) in rev-vdW-DF2, 0.48 eV (56%) in RPBE. Of 5 differences over 0.3 eV between those cases, r²SCAN+rVV10 had the right sign in 3, and was off by 0.45 eV (55%) on average. One reference was measured in supercritical CO₂, and one is our slope through two measured rates. No barrier of a metal precursor, or on a nitride, was checked. As a rough test of energies, one molecule's ligand exchanges in r²SCAN+rVV10 released this share of a whole cycle's measured heat, which includes the film's condensation: 72% for Al₂O₃. RPBE has no dispersion term, so can put a state that dispersion binds, as it does a large adsorbed molecule, far too high. The methods' agreement is therefore also counted without it. A value “on a cluster” is a hybrid's on the slab, corrected to the named method on a cluster that is cut from it, and so isn't independent of that hybrid's."], "members": [{"member": "Cl", "note": "It lies at whichever site of one amorphous patch its own search chose, so a difference from another member can be that of their sites.", "r²SCAN+rVV10": 1.25, "CCSD(T) on a cluster": 1.38, "HSE06-D3(BJ)": 1.42, "rev-vdW-DF2": 1.29, "RPBE": 1.46, "ωB97M-V": 1.3}, {"member": "Me", "note": "It lies at whichever site of one amorphous patch its own search chose, so a difference from another member can be that of their sites.", "r²SCAN+rVV10": 2.0, "CCSD(T) on a cluster": 2.22, "HSE06-D3(BJ)": 2.13, "rev-vdW-DF2": 2.01, "RPBE": 2.17, "ωB97M-V": 2.16}], "agreement": {"margin": 0.03, "all methods but CCSD(T) on a cluster and RPBE": {"on_each_member's_sign": {"agree": 2, "disagree": 0}, "on_each_pair's_order": {"agree": 1, "disagree": 0}}, "all methods": {"on_each_member's_sign": {"agree": 2, "disagree": 0}, "on_each_pair's_order": {"agree": 1, "disagree": 0}}, "HSE06-D3(BJ) against r²SCAN+rVV10": {"on_each_member's_sign": {"agree": 2, "disagree": 0}, "on_each_pair's_order": {"agree": 1, "disagree": 0}, "mean_difference": 0.15, "mean_absolute_difference_as_percent_of_the_mean_size": 9.2, "mean_absolute_difference_in_changes_between_members_as_percent_of_their_mean_size": 5.3}, "rev-vdW-DF2 against r²SCAN+rVV10": {"on_each_member's_sign": {"agree": 2, "disagree": 0}, "on_each_pair's_order": {"agree": 1, "disagree": 0}, "mean_difference": 0.025, "mean_absolute_difference_as_percent_of_the_mean_size": 1.5, "mean_absolute_difference_in_changes_between_members_as_percent_of_their_mean_size": 4.0}, "ωB97M-V against r²SCAN+rVV10": {"on_each_member's_sign": {"agree": 2, "disagree": 0}, "on_each_pair's_order": {"agree": 1, "disagree": 0}, "mean_difference": 0.105, "mean_absolute_difference_as_percent_of_the_mean_size": 6.5, "mean_absolute_difference_in_changes_between_members_as_percent_of_their_mean_size": 14.7}, "CCSD(T) on a cluster against r²SCAN+rVV10": {"on_each_member's_sign": {"agree": 2, "disagree": 0}, "on_each_pair's_order": {"agree": 1, "disagree": 0}, "mean_difference": 0.175, "mean_absolute_difference_as_percent_of_the_mean_size": 10.8, "mean_absolute_difference_in_changes_between_members_as_percent_of_their_mean_size": 12.0}, "RPBE against r²SCAN+rVV10": {"on_each_member's_sign": {"agree": 2, "disagree": 0}, "on_each_pair's_order": {"agree": 1, "disagree": 0}, "mean_difference": 0.19, "mean_absolute_difference_as_percent_of_the_mean_size": 11.7, "mean_absolute_difference_in_changes_between_members_as_percent_of_their_mean_size": 5.3}}}, {"quantity": "the saddle's energy from the gas, in eV", "methods_and_checks": ["Plane-wave PAW DFT on slabs in the DFT code, with no zero-point terms. A learned potential proposed the structures, r²SCAN+rVV10 converged them, and any other method is a single point on those. This sort of step missed our check against measurements. Against 4 measured apparent activation energies, of silanes with silica's OH and of water with Al–CH₃, with zero-point terms added, r²SCAN+rVV10 was off by 0.27 eV on average (31% of their mean size), and too low in 2. On the same structures the error was 0.26 eV (30%) in HSE06-D3(BJ), 0.28 eV (33%) in rev-vdW-DF2, 0.48 eV (56%) in RPBE. Of 5 differences over 0.3 eV between those cases, r²SCAN+rVV10 had the right sign in 3, and was off by 0.45 eV (55%) on average. One reference was measured in supercritical CO₂, and one is our slope through two measured rates. No barrier of a metal precursor, or on a nitride, was checked. As a rough test of energies, one molecule's ligand exchanges in r²SCAN+rVV10 released this share of a whole cycle's measured heat, which includes the film's condensation: 72% for Al₂O₃. RPBE has no dispersion term, so can put a state that dispersion binds, as it does a large adsorbed molecule, far too high. The methods' agreement is therefore also counted without it. A value “on a cluster” is a hybrid's on the slab, corrected to the named method on a cluster that is cut from it, and so isn't independent of that hybrid's."], "members": [{"member": "Cl", "note": "It lies at whichever site of one amorphous patch its own search chose, so a difference from another member can be that of their sites.", "r²SCAN+rVV10": 0.44, "CCSD(T) on a cluster": 0.56, "HSE06-D3(BJ)": 0.46, "rev-vdW-DF2": 0.48, "RPBE": 1.46, "ωB97M-V": 0.46}, {"member": "Me", "note": "It lies at whichever site of one amorphous patch its own search chose, so a difference from another member can be that of their sites.", "r²SCAN+rVV10": 1.17, "CCSD(T) on a cluster": 1.36, "HSE06-D3(BJ)": 1.14, "rev-vdW-DF2": 1.19, "RPBE": 2.17, "ωB97M-V": 1.29}], "agreement": {"margin": 0.03, "all methods but CCSD(T) on a cluster and RPBE": {"on_each_member's_sign": {"agree": 2, "disagree": 0}, "on_each_pair's_order": {"agree": 1, "disagree": 0}}, "all methods": {"on_each_member's_sign": {"agree": 2, "disagree": 0}, "on_each_pair's_order": {"agree": 1, "disagree": 0}}, "HSE06-D3(BJ) against r²SCAN+rVV10": {"on_each_member's_sign": {"agree": 2, "disagree": 0}, "on_each_pair's_order": {"agree": 1, "disagree": 0}, "mean_difference": -0.005, "mean_absolute_difference_as_percent_of_the_mean_size": 3.1, "mean_absolute_difference_in_changes_between_members_as_percent_of_their_mean_size": 6.8}, "rev-vdW-DF2 against r²SCAN+rVV10": {"on_each_member's_sign": {"agree": 2, "disagree": 0}, "on_each_pair's_order": {"agree": 1, "disagree": 0}, "mean_difference": 0.03, "mean_absolute_difference_as_percent_of_the_mean_size": 3.7, "mean_absolute_difference_in_changes_between_members_as_percent_of_their_mean_size": 2.7}, "ωB97M-V against r²SCAN+rVV10": {"on_each_member's_sign": {"agree": 2, "disagree": 0}, "on_each_pair's_order": {"agree": 1, "disagree": 0}, "mean_difference": 0.07, "mean_absolute_difference_as_percent_of_the_mean_size": 8.7, "mean_absolute_difference_in_changes_between_members_as_percent_of_their_mean_size": 13.7}, "CCSD(T) on a cluster against r²SCAN+rVV10": {"on_each_member's_sign": {"agree": 2, "disagree": 0}, "on_each_pair's_order": {"agree": 1, "disagree": 0}, "mean_difference": 0.155, "mean_absolute_difference_as_percent_of_the_mean_size": 19.3, "mean_absolute_difference_in_changes_between_members_as_percent_of_their_mean_size": 9.6}, "RPBE against r²SCAN+rVV10": {"on_each_member's_sign": {"agree": 2, "disagree": 0}, "on_each_pair's_order": {"agree": 1, "disagree": 0}, "mean_difference": 1.01, "mean_absolute_difference_as_percent_of_the_mean_size": 125.5, "mean_absolute_difference_in_changes_between_members_as_percent_of_their_mean_size": 2.7}}}, {"quantity": "the adsorption energy, in eV", "methods_and_checks": ["Plane-wave PAW DFT on slabs in the DFT code, with no zero-point terms. A learned potential proposed the structures, r²SCAN+rVV10 converged them, and any other method is a single point on those. This sort of step missed our check against measurements. Against 4 measured apparent activation energies, of silanes with silica's OH and of water with Al–CH₃, with zero-point terms added, r²SCAN+rVV10 was off by 0.27 eV on average (31% of their mean size), and too low in 2. On the same structures the error was 0.26 eV (30%) in HSE06-D3(BJ), 0.28 eV (33%) in rev-vdW-DF2, 0.48 eV (56%) in RPBE. Of 5 differences over 0.3 eV between those cases, r²SCAN+rVV10 had the right sign in 3, and was off by 0.45 eV (55%) on average. One reference was measured in supercritical CO₂, and one is our slope through two measured rates. No barrier of a metal precursor, or on a nitride, was checked. As a rough test of energies, one molecule's ligand exchanges in r²SCAN+rVV10 released this share of a whole cycle's measured heat, which includes the film's condensation: 72% for Al₂O₃. RPBE has no dispersion term, so can put a state that dispersion binds, as it does a large adsorbed molecule, far too high. The methods' agreement is therefore also counted without it. A value “on a cluster” is a hybrid's on the slab, corrected to the named method on a cluster that is cut from it, and so isn't independent of that hybrid's."], "members": [{"member": "Cl", "note": "It lies at whichever site of one amorphous patch its own search chose, so a difference from another member can be that of their sites.", "r²SCAN+rVV10": -0.81, "CCSD(T) on a cluster": -0.83, "HSE06-D3(BJ)": -0.96, "rev-vdW-DF2": -0.8, "RPBE": 0.15, "ωB97M-V": -0.84}, {"member": "Me", "note": "It lies at whichever site of one amorphous patch its own search chose, so a difference from another member can be that of their sites.", "r²SCAN+rVV10": -0.83, "CCSD(T) on a cluster": -0.86, "HSE06-D3(BJ)": -0.99, "rev-vdW-DF2": -0.82, "RPBE": 0.13, "ωB97M-V": -0.87}], "agreement": {"margin": 0.03, "all methods but CCSD(T) on a cluster and RPBE": {"on_each_member's_sign": {"agree": 2, "disagree": 0}, "on_each_pair's_order": {"agree": 0, "disagree": 0, "too_close_to_tell": 1}}, "all methods": {"on_each_member's_sign": {"agree": 0, "disagree": 2}, "on_each_pair's_order": {"agree": 0, "disagree": 0, "too_close_to_tell": 1}}, "HSE06-D3(BJ) against r²SCAN+rVV10": {"on_each_member's_sign": {"agree": 2, "disagree": 0}, "on_each_pair's_order": {"agree": 0, "disagree": 0, "too_close_to_tell": 1}, "mean_difference": -0.155, "mean_absolute_difference_as_percent_of_the_mean_size": 18.9, "mean_absolute_difference_in_changes_between_members_as_percent_of_their_mean_size": null}, "rev-vdW-DF2 against r²SCAN+rVV10": {"on_each_member's_sign": {"agree": 2, "disagree": 0}, "on_each_pair's_order": {"agree": 0, "disagree": 0, "too_close_to_tell": 1}, "mean_difference": 0.01, "mean_absolute_difference_as_percent_of_the_mean_size": 1.2, "mean_absolute_difference_in_changes_between_members_as_percent_of_their_mean_size": null}, "ωB97M-V against r²SCAN+rVV10": {"on_each_member's_sign": {"agree": 2, "disagree": 0}, "on_each_pair's_order": {"agree": 0, "disagree": 0, "too_close_to_tell": 1}, "mean_difference": -0.035, "mean_absolute_difference_as_percent_of_the_mean_size": 4.3, "mean_absolute_difference_in_changes_between_members_as_percent_of_their_mean_size": null}, "CCSD(T) on a cluster against r²SCAN+rVV10": {"on_each_member's_sign": {"agree": 2, "disagree": 0}, "on_each_pair's_order": {"agree": 0, "disagree": 0, "too_close_to_tell": 1}, "mean_difference": -0.025, "mean_absolute_difference_as_percent_of_the_mean_size": 3.0, "mean_absolute_difference_in_changes_between_members_as_percent_of_their_mean_size": null}, "RPBE against r²SCAN+rVV10": {"on_each_member's_sign": {"agree": 0, "disagree": 2}, "on_each_pair's_order": {"agree": 0, "disagree": 0, "too_close_to_tell": 1}, "mean_difference": 0.96, "mean_absolute_difference_as_percent_of_the_mean_size": 117.1, "mean_absolute_difference_in_changes_between_members_as_percent_of_their_mean_size": null}}}, {"quantity": "the reaction energy, in eV", "methods_and_checks": ["Plane-wave PAW DFT on slabs in the DFT code, with no zero-point terms. A learned potential proposed the structures, r²SCAN+rVV10 converged them, and any other method is a single point on those. This sort of step missed our check against measurements. Against 4 measured apparent activation energies, of silanes with silica's OH and of water with Al–CH₃, with zero-point terms added, r²SCAN+rVV10 was off by 0.27 eV on average (31% of their mean size), and too low in 2. On the same structures the error was 0.26 eV (30%) in HSE06-D3(BJ), 0.28 eV (33%) in rev-vdW-DF2, 0.48 eV (56%) in RPBE. Of 5 differences over 0.3 eV between those cases, r²SCAN+rVV10 had the right sign in 3, and was off by 0.45 eV (55%) on average. One reference was measured in supercritical CO₂, and one is our slope through two measured rates. No barrier of a metal precursor, or on a nitride, was checked. As a rough test of energies, one molecule's ligand exchanges in r²SCAN+rVV10 released this share of a whole cycle's measured heat, which includes the film's condensation: 72% for Al₂O₃. RPBE has no dispersion term, so can put a state that dispersion binds, as it does a large adsorbed molecule, far too high. The methods' agreement is therefore also counted without it. A value “on a cluster” is a hybrid's on the slab, corrected to the named method on a cluster that is cut from it, and so isn't independent of that hybrid's."], "members": [{"member": "Cl", "note": "In RPBE another of its products lies lower. It lies at whichever site of one amorphous patch its own search chose, so a difference from another member can be that of their sites.", "r²SCAN+rVV10": -0.32, "HSE06-D3(BJ)": -0.37, "rev-vdW-DF2": -0.29, "RPBE": 0.27, "ωB97M-V": -0.35}, {"member": "Me", "note": "It lies at whichever site of one amorphous patch its own search chose, so a difference from another member can be that of their sites.", "r²SCAN+rVV10": -1.74, "CCSD(T) on a cluster": -1.77, "HSE06-D3(BJ)": -1.77, "rev-vdW-DF2": -1.64, "RPBE": -1.11, "ωB97M-V": -1.73}], "agreement": {"margin": 0.03, "all methods but RPBE and CCSD(T) on a cluster": {"on_each_member's_sign": {"agree": 2, "disagree": 0}, "on_each_pair's_order": {"agree": 1, "disagree": 0}}, "all methods": {"on_each_member's_sign": {"agree": 1, "disagree": 1}, "on_each_pair's_order": {"agree": 1, "disagree": 0}}, "HSE06-D3(BJ) against r²SCAN+rVV10": {"on_each_member's_sign": {"agree": 2, "disagree": 0}, "on_each_pair's_order": {"agree": 1, "disagree": 0}, "mean_difference": -0.04, "mean_absolute_difference_as_percent_of_the_mean_size": 3.9, "mean_absolute_difference_in_changes_between_members_as_percent_of_their_mean_size": 1.4}, "rev-vdW-DF2 against r²SCAN+rVV10": {"on_each_member's_sign": {"agree": 2, "disagree": 0}, "on_each_pair's_order": {"agree": 1, "disagree": 0}, "mean_difference": 0.065, "mean_absolute_difference_as_percent_of_the_mean_size": 6.3, "mean_absolute_difference_in_changes_between_members_as_percent_of_their_mean_size": 4.9}, "ωB97M-V against r²SCAN+rVV10": {"on_each_member's_sign": {"agree": 2, "disagree": 0}, "on_each_pair's_order": {"agree": 1, "disagree": 0}, "mean_difference": -0.01, "mean_absolute_difference_as_percent_of_the_mean_size": 1.9, "mean_absolute_difference_in_changes_between_members_as_percent_of_their_mean_size": 2.8}, "RPBE against r²SCAN+rVV10": {"on_each_member's_sign": {"agree": 1, "disagree": 1}, "on_each_pair's_order": {"agree": 1, "disagree": 0}, "mean_difference": 0.61, "mean_absolute_difference_as_percent_of_the_mean_size": 59.2, "mean_absolute_difference_in_changes_between_members_as_percent_of_their_mean_size": 2.8}}}]}